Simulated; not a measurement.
{"formula": "FeIr3Al2", "space_group": "P4/mmm", "property": "optical response and colour of a metal", "method": {"name": "r²SCAN", "program": "dft", "known_error": "In our tests on 21 metals, its reflectance near 633 nm missed the measured one by 4 percentage points in the median, but by 19 to 28 in copper, TiN and AuAl₂, and in an earlier test by 38 in VN."}, "notes": ["The spectrum is that of independent particles, without local fields or spin–orbit coupling. The free electrons' damping isn't calculated, but taken as 0.1 eV. The transitions between bands are smeared by 0.1 eV, and their lifetimes, which would smooth peaks and dips, are left out.", "A reflectance is a flat surface's at normal incidence, and the colour is that of its mirror reflection in daylight. They and ε are means over polarisations. The film is free-standing and has that mean ε, and the sunlight is AM1.5G. The sphere is far smaller than the wavelength, and a value for a range is a mean over photon energy. The dip is the lowest clear local minimum from 390 to 750 nm, and its place is only rough.", "These are the figures of the magnetic order that is given, and can change much with that order. The plasma energy and colour can be far off if the moments are false.", "The lowest plasmon is taken as the first energy at which ε₁ rises through zero with an ε₂ under 2, or under 5 if that zero is sharp. The strongest peak of energy loss can lie far higher. Over 8 eV ε₁ often grazes zero, so the plasmon can be many eV wide, and another zero could have counted. Its energy hasn't been tested against measurement.", "The remaining notes are on the crystal's structure and ground state.", "r²SCAN puts the magnetic metals Cr, Fe and Co too low in energy beside many of their compounds, so one that has been made can seem unstable, most of all where that element is among its competing phases.", "r²SCAN can give a metal moments that are too large, or that the real one lacks, and can choose the wrong order."], "structure": {"cell": {"a": 2.99, "c": 9.036}, "sites": [["Fe", "1a", 0, 0, 0], ["Ir", "1d", 0.5, 0.5, 0.5], ["Ir", "2h", 0.5, 0.5, 0.1698], ["Al", "2g", 0, 0, 0.3325]], "relaxed_in": "r²SCAN", "starting_structure": "a calculated one from the Alexandria database"}, "values": {"unscreened_plasma_energy_of_free_electrons_eV": 4.28, "least_unscreened_plasma_energy_over_polarisations_eV": 3.07, "polarisation_of_plasmon_and_onset": "across c", "lowest_plasmon_eV": 20.93, "interband_onset_eV": null, "reflectance_percent": {"450 nm": 50, "550 nm": 47, "633 nm": 46, "650 nm": 47}, "permittivity_at_633_nm": {"ε1": 8.2, "ε2": 17}, "dip_in_reflectance": {"wavelength_nm": 610, "reflectance_percent": 46}, "interband_ε2": {"0.5 eV": 21, "0.75 eV": 20, "1 eV": 23, "1.25 eV": 19, "1.5 eV": 21, "2 eV": 17, "3 eV": 19, "5 eV": 7.9}, "colour_CIELAB": {"L*": 74, "a*": 0, "b*": -3, "C*": 3}, "sunlight_absorbed_by_an_opaque_piece_percent": 48, "daylight_through_a_10_nm_film_percent": 24, "width_of_hyperbolic_range_eV": 0.0, "absorption_of_a_small_sphere_in_water_um2_per_um3": {"400 to 700 nm": 10, "700 to 1350 nm": 5.6}, "mean_interband_ε2_from_800_to_2500_nm": 21}, "ground_state": {"method": "r²SCAN", "program": "dft", "energy_above_hull_meV_per_atom": 15, "magnetic_order": "ferromagnetic"}, "notes_on_the_results": {"notes": ["The free electrons' plasma energy is 4.28 eV (4.8 across c and 3.1 along c). The plasmon is given for light polarised across c, where the crystal conducts best. That polarisation's ε₁ first rises through zero at 1.08 eV, but with an ε₂ of 21 that is too damped to count as a plasmon. The lowest zero that is sharp, or has little loss, is the plasmon at 20.93 eV.", "Up to 8 eV, the mean ε₂ of the transitions between bands has local peaks of 24 at 0.9 eV and 21 at 2.8 eV. For light polarised across c, the ε₂ of the transitions between bands is already over 1 at 0.3 eV, the lowest energy that is looked at, so no onset is given. A clear window, in which it stays under 1 just above the plasmon, is looked for only where the plasmon lies under 5 eV.", "At 633 nm, depending on the polarisation, it reflects 45% across c and 49% along c, a contrast of 5 points by the unrounded values.", "The absorption of a small sphere of it in water has no strong, clear peak between 0.5 and 5 eV, but rises to 63 μm² per μm³ by 5 eV. The sphere's plasmon needs ε₁ near −3.5 and a small ε₂.", "From 0.49 eV to 1.08 eV, ε₁ is negative for one polarisation and positive for another, and that is the widest of several such stretches. But to count as hyperbolic it has to be larger in size than ε₂ in both, and no such range is 0.05 eV wide. Within that stretch it comes nearest at 0.65 eV, where ε is −29 + 28i across c and 20 + 19i along c."]}, "run_times": {"this_property": ["r²SCAN single point with independent-particle optics (6 atoms, 1,152 k-points, 86 bands, k·p interpolation between the k-points, spin-polarised): 2.5 min on 4 vCPUs (AMD EPYC)."]}}